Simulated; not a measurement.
{"material": "monolayer α-In₂Se₃ (octahedral In down) on As(0001)", "family": "contacts to monolayer semiconductors", "design": {"channel": "octa-down-In2Se3", "contact": "As", "face": null}, "system": "monolayer α-In₂Se₃ (octahedral In down) on As(0001)", "channel": "α-In₂Se₃ (octahedral In down)", "contact": "As", "contact_structure": "arsenic type", "contact_face": "(0001)", "method": "One unstrained sheet on a slab of the contact, relaxed in r²SCAN+rVV10 by our DFT code, with 0.1 eV of Gaussian smearing, from a structure that the learned potential PET-MAD had chosen and relaxed. The free sheet's HSE06 band edges, with spin–orbit shifts from r²SCAN in VASP, are placed by the electrostatic potential at the sheet's innermost atoms. The values are the cells' weighted mean.", "check_against_measurements": {"summary": "Against published spectra of 18 monolayers on clean conductors (such as those of Bruix et al.), hole barriers were 0.20 eV off (root mean square, and 0.64 at worst), and the change from one channel to another 0.13 eV off, while three monolayer transistors' electron barriers (Xing et al. and Liu et al.) were 0.16 to 0.63 eV under the calculated ones. The change from one contact to another is much less sure: in those spectra it was 0.23 eV off, no better than predicting no change (0.20), and in devices, mostly of thicker flakes that were calculated as one sheet, it was 0.34 eV off against 0.42, a gain that rests on one laboratory's series, with only 5 of 14 large calculated changes measured at half their size or more. One more measured contact gave no result, as its relaxation didn't settle. A later comparison, with one spectrum each of MoSSe, WSSe, PtTe₂, phosphorene, arsenene and PbI₂ (such as that of Sakano et al.), was worse: their hole barriers were 0.38 eV off (0.73 for phosphorene), and a change of channel 0.41 eV, against 0.73 for predicting none. Beyond those, only the dichalcogenides of Mo and W, PtSe₂, InSe and GaSe were compared. The other properties, the metallic compounds and most of the other contacts weren't.", "properties": {"electron barrier": {"bar": "missed, with an error of 0.23 eV in a change of contact in spectra, against 0.20 for predicting no change, though it met the bar in devices and, over all the spectra, for a change of channel", "least_change_taken_as_resolved": "0.45 eV"}, "hole barrier": {"bar": "missed, with an error of 0.23 eV in a change of contact in spectra, against 0.20 for predicting no change, though it met the bar in devices and, over all the spectra, for a change of channel", "least_change_taken_as_resolved": "0.45 eV"}}, "failed": {"a barrier's change between two contacts, against spectra": "an error in a change of 0.23 eV, against a bar of 0.40 and 0.20 for predicting no change, though it beat that against devices"}}, "limits": "This is an ideal, clean and static contact to an undoped sheet, unlike a metal that is evaporated straight onto one. The free sheet's edges are moved rigidly, which leaves out the contact's screening of the gap and the mixing of their states. Barriers read from transistors can be far lower. Only pure Fe, Co and Ni have spin, and no charge density wave is looked for, though a contact's free top layer can relax into one. The sheet can shift one thin slab's work function by up to about 0.3 eV.", "notes": ["its edges are moved with the potential at its middle, so once carriers enter a band that lies on one side, the barriers can be off by about 0.3 eV"], "caution": "Some of these results are doubtful; see the notes after them.", "definitions": "The electron barrier is the sheet's conduction edge less the Fermi level, and the hole barrier the Fermi level less its valence edge. The spacing is between the two facing planes of atoms. The work of separation parts the two without letting either relax.", "free_sheet": {"structure": "α", "lattice_A": [4.028, 4.028], "ionisation_energy_eV": 6.893, "electron_affinity_eV": 5.355}, "values": {"electron_barrier_eV": -0.235, "hole_barrier_eV": 1.773, "work_function_of_slab_underside_eV": 4.727, "vacuum_level_change_on_adding_sheet_eV": -0.829, "rigid_work_of_separation_J_per_m2": 0.273, "spacing_between_outer_planes_A": 3.25}, "cells": [{"contact_thickness": "6 planes", "contact_strains": [0.0295, 0.0295], "area_A2": 168.6, "weight": 0.5, "values": {"electron_barrier_eV": -0.217, "hole_barrier_eV": 1.755, "work_function_of_slab_underside_eV": 4.746, "vacuum_level_change_on_adding_sheet_eV": -0.835, "rigid_work_of_separation_J_per_m2": 0.27, "spacing_between_outer_planes_A": 3.261}, "largest_force_eV_per_A": 0.017, "structure_from_learned_potential": {"cell_A": [[0.0, 13.953, 0.0], [-12.083, -6.976, 0.0], [0.0, 0.0, 32.328]], "symbols": ["Se", "In", "Se", "In", "Se", "Se", "In", "Se", "In", "Se", "Se", "In", "Se", "In", "Se", "Se", "In", "Se", "In", "Se", "Se", "In", "Se", "In", "Se", "Se", "In", "Se", "In", "Se", "Se", "In", "Se", "In", "Se", "Se", "In", "Se", "In", "Se", "Se", "In", "Se", "In", "Se", "Se", "In", "Se", "In", "Se", "Se", "In", "Se", "In", "Se", "Se", "In", "Se", "In", "Se", "As", "As", "As", "As", "As", "As", "As", "As", "As", "As", "As", "As", "As", "As", "As", "As", "As", "As", "As", "As", "As", "As", "As", "As", "As", "As", "As", "As", "As", "As", "As", "As", "As", "As", "As", "As", "As", "As", "As", "As", "As", "As", "As", "As", "As", "As", "As", "As", "As", "As", "As", "As", "As", "As", "As", "As", "As", "As", "As", "As", "As", "As", "As", "As", "As", "As", "As", "As", "As", "As", "As", "As", "As", "As", "As", "As", "As", "As"], "positions_A": [[-18.887, -0.121, 25.292], [-18.889, 2.199, 24.052], [-18.868, 2.216, 21.534], [-16.881, 1.042, 19.858], [-18.88, -0.12, 18.532], [-14.873, -0.114, 25.3], [-14.857, 2.2, 24.046], [-14.873, 2.218, 21.526], [-12.883, 1.043, 19.908], [-14.879, -0.164, 18.578], [-16.87, 3.371, 25.271], [-16.876, 5.695, 24.037], [-16.865, 5.693, 21.516], [-14.862, 4.525, 19.824], [-16.888, 3.375, 18.517], [-18.874, 6.862, 25.287], [-18.888, 9.187, 24.048], [-18.89, 9.187, 21.531], [-16.869, 8.006, 19.866], [-18.908, 6.886, 18.544], [-12.849, 3.367, 25.284], [-12.837, 5.695, 24.055], [-12.843, 5.681, 21.536], [-10.828, 4.534, 19.872], [-12.849, 3.355, 18.538], [-14.86, 6.843, 25.284], [-14.86, 9.183, 24.08], [-14.863, 9.16, 21.564], [-12.816, 7.995, 19.927], [-14.827, 6.855, 18.547], [-16.879, 10.343, 25.301], [-16.878, 12.663, 24.057], [-16.882, 12.663, 21.54], [-14.865, 11.475, 19.925], [-16.859, 10.316, 18.549], [-8.811, 3.369, 25.295], [-8.814, 5.691, 24.051], [-8.8, 5.695, 21.536], [-6.8, 4.522, 19.848], [-8.831, 3.375, 18.532], [-10.825, 6.841, 25.304], [-10.827, 9.18, 24.098], [-10.806, 9.178, 21.584], [-8.788, 8.031, 19.891], [-10.793, 6.869, 18.57], [-12.847, 10.336, 25.328], [-12.846, 12.665, 24.103], [-12.858, 12.673, 21.588], [-10.831, 11.519, 19.958], [-12.823, 10.318, 18.633], [-8.802, 10.345, 25.31], [-8.82, 12.674, 24.082], [-8.81, 12.693, 21.566], [-6.795, 11.539, 19.872], [-8.815, 10.384, 18.597], [-10.828, 13.84, 25.318], [-10.826, 16.159, 24.066], [-10.841, 16.177, 21.549], [-8.839, 15.016, 19.886], [-10.877, 13.838, 18.608], [-0.034, 0.007, 15.334], [-0.94, 3.787, 15.251], [-3.739, 1.109, 15.359], [-6.519, -1.646, 15.367], [-9.336, -4.335, 15.285], [-1.815, 7.52, 15.319], [-4.648, 4.857, 15.332], [-7.427, 2.139, 15.351], [-10.195, -0.575, 15.273], [-2.782, 11.268, 15.405], [-5.587, 8.56, 15.375], [-8.387, 5.886, 15.35], [-11.124, 3.204, 15.35], [-8.975, 3.742, 14.086], [-9.946, 7.467, 14.059], [-0.634, 11.79, 14.116], [-3.408, 9.138, 14.126], [-6.216, 6.443, 14.092], [-10.841, -2.704, 13.992], [-1.59, 1.606, 14.058], [-4.339, -1.084, 14.142], [-7.121, -3.792, 14.093], [-11.741, 1.081, 14.052], [-2.497, 5.406, 14.033], [-5.277, 2.699, 14.086], [-8.014, -0.02, 14.071], [-10.534, 5.366, 11.764], [-11.464, -4.83, 11.764], [-2.169, -0.537, 11.764], [-4.957, 10.733, 11.764], [-7.746, 8.05, 11.764], [-0.31, 5.903, 11.764], [-3.098, 3.22, 11.764], [-5.887, 0.537, 11.764], [-8.675, -2.147, 11.764], [-1.239, 9.66, 11.764], [-4.028, 6.976, 11.764], [-6.816, 4.293, 11.764], [-9.605, 1.61, 11.764], [-7.436, 2.147, 10.511], [-8.366, 5.903, 10.511], [-11.154, 3.22, 10.511], [-1.859, 7.513, 10.511], [-4.648, 4.83, 10.511], [-9.295, -4.293, 10.511], [-12.084, 6.976, 10.511], [-2.788, 11.27, 10.511], [-5.577, 8.586, 10.511], [-10.224, -0.537, 10.511], [-0.93, 3.756, 10.511], [-3.718, 1.073, 10.511], [-6.506, -1.61, 10.511], [-8.985, 3.756, 8.257], [-9.915, 7.513, 8.257], [-0.62, 11.806, 8.257], [-3.408, 9.123, 8.257], [-6.197, 6.44, 8.257], [-10.844, -2.683, 8.257], [-1.549, 1.61, 8.257], [-4.338, -1.073, 8.257], [-7.126, -3.756, 8.257], [-11.774, 1.073, 8.257], [-2.479, 5.366, 8.257], [-5.267, 2.683, 8.257], [-8.056, 0.0, 8.257], [-5.887, 0.537, 7.0], [-6.816, 4.293, 7.0], [-9.605, 1.61, 7.0], [-0.31, 5.903, 7.0], [-3.098, 3.22, 7.0], [-7.746, 8.05, 7.0], [-10.534, 5.366, 7.0], [-1.239, 9.66, 7.0], [-4.028, 6.976, 7.0], [-8.675, -2.147, 7.0], [-11.464, -4.83, 7.0], [-2.169, -0.537, 7.0], [-4.957, 10.733, 7.0]]}, "structure_after_dft": {"cell_A": [[0.0, 13.953, 0.0], [-12.083, -6.976, 0.0], [0.0, 0.0, 32.328]], "symbols": ["Se", "In", "Se", "In", "Se", "Se", "In", "Se", "In", "Se", "Se", "In", "Se", "In", "Se", "Se", "In", "Se", "In", "Se", "Se", "In", "Se", "In", "Se", "Se", "In", "Se", "In", "Se", "Se", "In", "Se", "In", "Se", "Se", "In", "Se", "In", "Se", "Se", "In", "Se", "In", "Se", "Se", "In", "Se", "In", "Se", "Se", "In", "Se", "In", "Se", "Se", "In", "Se", "In", "Se", "As", "As", "As", "As", "As", "As", "As", "As", "As", "As", "As", "As", "As", "As", "As", "As", "As", "As", "As", "As", "As", "As", "As", "As", "As", "As", "As", "As", "As", "As", "As", "As", "As", "As", "As", "As", "As", "As", "As", "As", "As", "As", "As", "As", "As", "As", "As", "As", "As", "As", "As", "As", "As", "As", "As", "As", "As", "As", "As", "As", "As", "As", "As", "As", "As", "As", "As", "As", "As", "As", "As", "As", "As", "As", "As", "As", "As", "As"], "positions_A": [[-18.888, -0.118, 25.275], [-18.89, 2.201, 24.034], [-18.87, 2.215, 21.513], [-16.878, 1.043, 19.825], [-18.881, -0.121, 18.505], [-14.875, -0.11, 25.281], [-14.858, 2.2, 24.021], [-14.873, 2.215, 21.498], [-12.871, 1.048, 19.875], [-14.869, -0.16, 18.544], [-16.87, 3.375, 25.245], [-16.875, 5.699, 24.011], [-16.862, 5.693, 21.487], [-14.859, 4.527, 19.796], [-16.882, 3.372, 18.483], [-18.871, 6.865, 25.268], [-18.889, 9.189, 24.032], [-18.883, 9.184, 21.513], [-16.869, 8.008, 19.828], [-18.91, 6.881, 18.512], [-12.851, 3.368, 25.259], [-12.834, 5.694, 24.027], [-12.846, 5.678, 21.505], [-10.828, 4.536, 19.834], [-12.845, 3.358, 18.499], [-14.858, 6.843, 25.258], [-14.859, 9.184, 24.057], [-14.864, 9.16, 21.538], [-12.826, 8.001, 19.887], [-14.83, 6.858, 18.504], [-16.878, 10.344, 25.282], [-16.878, 12.664, 24.042], [-16.885, 12.67, 21.523], [-14.869, 11.484, 19.906], [-16.862, 10.326, 18.52], [-8.812, 3.37, 25.279], [-8.812, 5.691, 24.036], [-8.81, 5.69, 21.517], [-6.803, 4.525, 19.834], [-8.826, 3.374, 18.503], [-10.827, 6.84, 25.284], [-10.825, 9.181, 24.082], [-10.816, 9.172, 21.567], [-8.79, 8.028, 19.875], [-10.795, 6.877, 18.535], [-12.848, 10.336, 25.31], [-12.846, 12.667, 24.087], [-12.859, 12.677, 21.572], [-10.828, 11.518, 19.949], [-12.824, 10.335, 18.604], [-8.801, 10.347, 25.294], [-8.819, 12.677, 24.067], [-8.802, 12.687, 21.55], [-6.791, 11.53, 19.841], [-8.821, 10.378, 18.57], [-10.828, 13.845, 25.301], [-10.825, 16.16, 24.045], [-10.84, 16.173, 21.526], [-8.83, 15.016, 19.87], [-10.862, 13.833, 18.581], [-0.025, 0.007, 15.266], [-0.934, 3.78, 15.214], [-3.732, 1.104, 15.283], [-6.51, -1.633, 15.289], [-9.321, -4.322, 15.236], [-1.826, 7.524, 15.26], [-4.647, 4.858, 15.268], [-7.422, 2.146, 15.283], [-10.198, -0.558, 15.228], [-2.784, 11.274, 15.317], [-5.585, 8.573, 15.295], [-8.38, 5.892, 15.281], [-11.128, 3.212, 15.283], [-8.972, 3.748, 14.012], [-9.938, 7.481, 13.991], [-0.626, 11.795, 14.031], [-3.406, 9.138, 14.037], [-6.212, 6.447, 14.013], [-10.839, -2.694, 13.953], [-1.576, 1.615, 13.99], [-4.336, -1.074, 14.045], [-7.124, -3.779, 14.013], [-11.743, 1.082, 13.991], [-2.486, 5.402, 13.978], [-5.271, 2.706, 14.009], [-8.019, -0.008, 14.001], [-10.534, 5.366, 11.791], [-11.464, -4.83, 11.791], [-2.169, -0.537, 11.791], [-4.957, 10.733, 11.791], [-7.746, 8.05, 11.791], [-0.31, 5.903, 11.791], [-3.098, 3.22, 11.791], [-5.887, 0.537, 11.791], [-8.675, -2.147, 11.791], [-1.239, 9.66, 11.791], [-4.028, 6.976, 11.791], [-6.816, 4.293, 11.791], [-9.605, 1.61, 11.791], [-7.436, 2.147, 10.552], [-8.366, 5.903, 10.552], [-11.154, 3.22, 10.552], [-1.859, 7.513, 10.552], [-4.648, 4.83, 10.552], [-9.295, -4.293, 10.552], [-12.084, 6.976, 10.552], [-2.788, 11.27, 10.552], [-5.577, 8.586, 10.552], [-10.224, -0.537, 10.552], [-0.93, 3.756, 10.552], [-3.718, 1.073, 10.552], [-6.506, -1.61, 10.552], [-8.985, 3.756, 8.354], [-9.915, 7.513, 8.354], [-0.62, 11.806, 8.354], [-3.408, 9.123, 8.354], [-6.197, 6.44, 8.354], [-10.844, -2.683, 8.354], [-1.549, 1.61, 8.354], [-4.338, -1.073, 8.354], [-7.126, -3.756, 8.354], [-11.774, 1.073, 8.354], [-2.479, 5.366, 8.354], [-5.267, 2.683, 8.354], [-8.056, 0.0, 8.354], [-5.887, 0.537, 7.088], [-6.816, 4.293, 7.088], [-9.605, 1.61, 7.088], [-0.31, 5.903, 7.088], [-3.098, 3.22, 7.088], [-7.746, 8.05, 7.088], [-10.534, 5.366, 7.088], [-1.239, 9.66, 7.088], [-4.028, 6.976, 7.088], [-8.675, -2.147, 7.088], [-11.464, -4.83, 7.088], [-2.169, -0.537, 7.088], [-4.957, 10.733, 7.088]]}}, {"contact_thickness": "8 planes", "contact_strains": [0.0295, 0.0295], "area_A2": 168.6, "weight": 0.5, "values": {"electron_barrier_eV": -0.254, "hole_barrier_eV": 1.791, "work_function_of_slab_underside_eV": 4.708, "vacuum_level_change_on_adding_sheet_eV": -0.824, "rigid_work_of_separation_J_per_m2": 0.277, "spacing_between_outer_planes_A": 3.238}, "largest_force_eV_per_A": 0.026, "structure_from_learned_potential": {"cell_A": [[0.0, 13.953, 0.0], [-12.083, -6.976, 0.0], [0.0, 0.0, 35.897]], "symbols": ["Se", "In", "Se", "In", "Se", "Se", "In", "Se", "In", "Se", "Se", "In", "Se", "In", "Se", "Se", "In", "Se", "In", "Se", "Se", "In", "Se", "In", "Se", "Se", "In", "Se", "In", "Se", "Se", "In", "Se", "In", "Se", "Se", "In", "Se", "In", "Se", "Se", "In", "Se", "In", "Se", "Se", "In", "Se", "In", "Se", "Se", "In", "Se", "In", "Se", "Se", "In", "Se", "In", "Se", "As", "As", "As", "As", "As", "As", "As", "As", "As", "As", "As", "As", "As", "As", "As", "As", "As", "As", "As", "As", "As", "As", "As", "As", "As", "As", "As", "As", "As", "As", "As", "As", "As", "As", "As", "As", "As", "As", "As", "As", "As", "As", "As", "As", "As", "As", "As", "As", "As", "As", "As", "As", "As", "As", "As", "As", "As", "As", "As", "As", "As", "As", "As", "As", "As", "As", "As", "As", "As", "As", "As", "As", "As", "As", "As", "As", "As", "As", "As", "As", "As", "As", "As", "As", "As", "As", "As", "As", "As", "As", "As", "As", "As", "As", "As", "As", "As", "As", "As", "As", "As", "As", "As", "As"], "positions_A": [[-18.886, -0.124, 28.85], [-18.889, 2.195, 27.608], [-18.865, 2.214, 25.087], [-16.876, 1.04, 23.404], [-18.878, -0.123, 22.085], [-14.873, -0.116, 28.861], [-14.854, 2.195, 27.6], [-14.874, 2.218, 25.078], [-12.876, 1.049, 23.468], [-14.869, -0.166, 22.136], [-16.868, 3.369, 28.821], [-16.872, 5.696, 27.59], [-16.858, 5.691, 25.067], [-14.858, 4.525, 23.369], [-16.882, 3.372, 22.062], [-18.868, 6.862, 28.845], [-18.885, 9.186, 27.605], [-18.883, 9.186, 25.087], [-16.868, 8.001, 23.415], [-18.908, 6.882, 22.096], [-12.846, 3.359, 28.843], [-12.833, 5.689, 27.614], [-12.842, 5.673, 25.094], [-10.827, 4.536, 23.426], [-12.843, 3.355, 22.089], [-14.856, 6.84, 28.843], [-14.856, 9.182, 27.644], [-14.864, 9.157, 25.127], [-12.819, 7.996, 23.492], [-14.823, 6.858, 22.098], [-16.877, 10.343, 28.862], [-16.876, 12.661, 27.615], [-16.887, 12.666, 25.098], [-14.866, 11.477, 23.492], [-16.854, 10.315, 22.105], [-8.807, 3.366, 28.857], [-8.812, 5.686, 27.611], [-8.798, 5.687, 25.094], [-6.799, 4.518, 23.398], [-8.831, 3.374, 22.086], [-10.822, 6.834, 28.868], [-10.826, 9.176, 27.666], [-10.805, 9.17, 25.153], [-8.784, 8.025, 23.451], [-10.795, 6.873, 22.131], [-12.844, 10.333, 28.897], [-12.842, 12.663, 27.67], [-12.858, 12.677, 25.157], [-10.826, 11.518, 23.539], [-12.819, 10.324, 22.205], [-8.798, 10.342, 28.872], [-8.817, 12.67, 27.644], [-8.796, 12.693, 25.129], [-6.789, 11.531, 23.42], [-8.819, 10.38, 22.16], [-10.822, 13.838, 28.883], [-10.821, 16.154, 27.626], [-10.834, 16.176, 25.108], [-8.833, 15.016, 23.444], [-10.871, 13.833, 22.175], [-0.036, -0.001, 18.888], [-0.945, 3.784, 18.822], [-3.745, 1.104, 18.91], [-6.515, -1.647, 18.914], [-9.333, -4.342, 18.849], [-1.82, 7.524, 18.876], [-4.654, 4.86, 18.887], [-7.425, 2.141, 18.907], [-10.19, -0.572, 18.842], [-2.784, 11.268, 18.945], [-5.587, 8.558, 18.922], [-8.386, 5.883, 18.902], [-11.122, 3.207, 18.905], [-8.974, 3.74, 17.638], [-9.947, 7.464, 17.614], [-0.632, 11.787, 17.66], [-3.41, 9.135, 17.669], [-6.219, 6.442, 17.638], [-10.842, -2.706, 17.566], [-1.591, 1.606, 17.618], [-4.34, -1.084, 17.682], [-7.124, -3.794, 17.644], [-11.739, 1.079, 17.614], [-2.497, 5.405, 17.594], [-5.278, 2.701, 17.638], [-8.015, -0.018, 17.627], [-10.534, 5.366, 15.344], [-11.464, -4.83, 15.344], [-2.169, -0.537, 15.344], [-4.957, 10.733, 15.344], [-7.746, 8.05, 15.344], [-0.31, 5.903, 15.344], [-3.098, 3.22, 15.344], [-5.887, 0.537, 15.344], [-8.675, -2.147, 15.344], [-1.239, 9.66, 15.344], [-4.028, 6.976, 15.344], [-6.816, 4.293, 15.344], [-9.605, 1.61, 15.344], [-7.436, 2.147, 14.09], [-8.366, 5.903, 14.09], [-11.154, 3.22, 14.09], [-1.859, 7.513, 14.09], [-4.648, 4.83, 14.09], [-9.295, -4.293, 14.09], [-12.084, 6.976, 14.09], [-2.788, 11.27, 14.09], [-5.577, 8.586, 14.09], [-10.224, -0.537, 14.09], [-0.93, 3.756, 14.09], [-3.718, 1.073, 14.09], [-6.506, -1.61, 14.09], [-8.985, 3.756, 11.763], [-9.915, 7.513, 11.763], [-0.62, 11.806, 11.763], [-3.408, 9.123, 11.763], [-6.197, 6.44, 11.763], [-10.844, -2.683, 11.763], [-1.549, 1.61, 11.763], [-4.338, -1.073, 11.763], [-7.126, -3.756, 11.763], [-11.774, 1.073, 11.763], [-2.479, 5.366, 11.763], [-5.267, 2.683, 11.763], [-8.056, 0.0, 11.763], [-5.887, 0.537, 10.514], [-6.816, 4.293, 10.514], [-9.605, 1.61, 10.514], [-0.31, 5.903, 10.514], [-3.098, 3.22, 10.514], [-7.746, 8.05, 10.514], [-10.534, 5.366, 10.514], [-1.239, 9.66, 10.514], [-4.028, 6.976, 10.514], [-8.675, -2.147, 10.514], [-11.464, -4.83, 10.514], [-2.169, -0.537, 10.514], [-4.957, 10.733, 10.514], [-7.436, 2.147, 8.258], [-8.366, 5.903, 8.258], [-11.154, 3.22, 8.258], [-1.859, 7.513, 8.258], [-4.648, 4.83, 8.258], [-9.295, -4.293, 8.258], [-12.084, 6.976, 8.258], [-2.788, 11.27, 8.258], [-5.577, 8.586, 8.258], [-10.224, -0.537, 8.258], [-0.93, 3.756, 8.258], [-3.718, 1.073, 8.258], [-6.506, -1.61, 8.258], [-4.338, -1.073, 7.0], [-5.267, 2.683, 7.0], [-8.056, 0.0, 7.0], [-10.844, -2.683, 7.0], [-1.549, 1.61, 7.0], [-6.197, 6.44, 7.0], [-8.985, 3.756, 7.0], [-11.774, 1.073, 7.0], [-2.479, 5.366, 7.0], [-7.126, -3.756, 7.0], [-9.915, 7.513, 7.0], [-0.62, 11.806, 7.0], [-3.408, 9.123, 7.0]]}, "structure_after_dft": {"cell_A": [[0.0, 13.953, 0.0], [-12.083, -6.976, 0.0], [0.0, 0.0, 35.897]], "symbols": ["Se", "In", "Se", "In", "Se", "Se", "In", "Se", "In", "Se", "Se", "In", "Se", "In", "Se", "Se", "In", "Se", "In", "Se", "Se", "In", "Se", "In", "Se", "Se", "In", "Se", "In", "Se", "Se", "In", "Se", "In", "Se", "Se", "In", "Se", "In", "Se", "Se", "In", "Se", "In", "Se", "Se", "In", "Se", "In", "Se", "Se", "In", "Se", "In", "Se", "Se", "In", "Se", "In", "Se", "As", "As", "As", "As", "As", "As", "As", "As", "As", "As", "As", "As", "As", "As", "As", "As", "As", "As", "As", "As", "As", "As", "As", "As", "As", "As", "As", "As", "As", "As", "As", "As", "As", "As", "As", "As", "As", "As", "As", "As", "As", "As", "As", "As", "As", "As", "As", "As", "As", "As", "As", "As", "As", "As", "As", "As", "As", "As", "As", "As", "As", "As", "As", "As", "As", "As", "As", "As", "As", "As", "As", "As", "As", "As", "As", "As", "As", "As", "As", "As", "As", "As", "As", "As", "As", "As", "As", "As", "As", "As", "As", "As", "As", "As", "As", "As", "As", "As", "As", "As", "As", "As", "As", "As"], "positions_A": [[-18.886, -0.12, 28.771], [-18.887, 2.2, 27.531], [-18.865, 2.213, 25.01], [-16.876, 1.039, 23.323], [-18.879, -0.124, 22.003], [-14.873, -0.111, 28.779], [-14.855, 2.199, 27.518], [-14.871, 2.212, 24.995], [-12.871, 1.045, 23.375], [-14.868, -0.167, 22.045], [-16.867, 3.374, 28.741], [-16.872, 5.698, 27.508], [-16.86, 5.691, 24.984], [-14.856, 4.523, 23.299], [-16.878, 3.37, 21.982], [-18.867, 6.864, 28.765], [-18.886, 9.188, 27.528], [-18.88, 9.181, 25.009], [-16.866, 8.004, 23.325], [-18.909, 6.88, 22.011], [-12.848, 3.366, 28.755], [-12.831, 5.694, 27.524], [-12.842, 5.675, 25.002], [-10.826, 4.533, 23.331], [-12.845, 3.354, 21.997], [-14.854, 6.842, 28.754], [-14.856, 9.183, 27.555], [-14.862, 9.155, 25.036], [-12.822, 7.996, 23.387], [-14.826, 6.852, 22.002], [-16.875, 10.343, 28.778], [-16.875, 12.663, 27.539], [-16.884, 12.667, 25.02], [-14.867, 11.479, 23.411], [-16.859, 10.322, 22.018], [-8.809, 3.369, 28.774], [-8.809, 5.69, 27.532], [-8.807, 5.687, 25.013], [-6.801, 4.52, 23.332], [-8.824, 3.37, 22.0], [-10.823, 6.838, 28.781], [-10.822, 9.18, 27.582], [-10.813, 9.168, 25.067], [-8.786, 8.026, 23.378], [-10.789, 6.875, 22.034], [-12.846, 10.335, 28.808], [-12.843, 12.666, 27.588], [-12.858, 12.675, 25.072], [-10.826, 11.514, 23.456], [-12.82, 10.332, 22.108], [-8.798, 10.346, 28.792], [-8.816, 12.676, 27.567], [-8.798, 12.686, 25.05], [-6.788, 11.529, 23.34], [-8.819, 10.378, 22.073], [-10.826, 13.844, 28.799], [-10.822, 16.159, 27.542], [-10.838, 16.172, 25.023], [-8.829, 15.014, 23.371], [-10.861, 13.829, 22.084], [-0.026, 0.006, 18.789], [-0.935, 3.782, 18.736], [-3.734, 1.106, 18.806], [-6.51, -1.634, 18.811], [-9.323, -4.324, 18.758], [-1.825, 7.526, 18.783], [-4.647, 4.86, 18.788], [-7.421, 2.146, 18.805], [-10.195, -0.559, 18.75], [-2.783, 11.274, 18.837], [-5.584, 8.571, 18.818], [-8.38, 5.891, 18.801], [-11.125, 3.212, 18.806], [-8.971, 3.747, 17.534], [-9.94, 7.48, 17.515], [-0.625, 11.795, 17.554], [-3.406, 9.138, 17.56], [-6.213, 6.447, 17.535], [-10.838, -2.695, 17.477], [-1.577, 1.615, 17.516], [-4.335, -1.074, 17.568], [-7.124, -3.781, 17.538], [-11.741, 1.082, 17.517], [-2.486, 5.404, 17.502], [-5.27, 2.707, 17.532], [-8.017, -0.009, 17.525], [-10.534, 5.366, 15.319], [-11.464, -4.83, 15.319], [-2.169, -0.537, 15.319], [-4.957, 10.733, 15.319], [-7.746, 8.05, 15.319], [-0.31, 5.903, 15.319], [-3.098, 3.22, 15.319], [-5.887, 0.537, 15.319], [-8.675, -2.147, 15.319], [-1.239, 9.66, 15.319], [-4.028, 6.976, 15.319], [-6.816, 4.293, 15.319], [-9.605, 1.61, 15.319], [-7.436, 2.147, 14.079], [-8.366, 5.903, 14.079], [-11.154, 3.22, 14.079], [-1.859, 7.513, 14.079], [-4.648, 4.83, 14.079], [-9.295, -4.293, 14.079], [-12.084, 6.976, 14.079], [-2.788, 11.27, 14.079], [-5.577, 8.586, 14.079], [-10.224, -0.537, 14.079], [-0.93, 3.756, 14.079], [-3.718, 1.073, 14.079], [-6.506, -1.61, 14.079], [-8.985, 3.756, 11.888], [-9.915, 7.513, 11.888], [-0.62, 11.806, 11.888], [-3.408, 9.123, 11.888], [-6.197, 6.44, 11.888], [-10.844, -2.683, 11.888], [-1.549, 1.61, 11.888], [-4.338, -1.073, 11.888], [-7.126, -3.756, 11.888], [-11.774, 1.073, 11.888], [-2.479, 5.366, 11.888], [-5.267, 2.683, 11.888], [-8.056, 0.0, 11.888], [-5.887, 0.537, 10.648], [-6.816, 4.293, 10.648], [-9.605, 1.61, 10.648], [-0.31, 5.903, 10.648], [-3.098, 3.22, 10.648], [-7.746, 8.05, 10.648], [-10.534, 5.366, 10.648], [-1.239, 9.66, 10.648], [-4.028, 6.976, 10.648], [-8.675, -2.147, 10.648], [-11.464, -4.83, 10.648], [-2.169, -0.537, 10.648], [-4.957, 10.733, 10.648], [-7.436, 2.147, 8.449], [-8.366, 5.903, 8.449], [-11.154, 3.22, 8.449], [-1.859, 7.513, 8.449], [-4.648, 4.83, 8.449], [-9.295, -4.293, 8.449], [-12.084, 6.976, 8.449], [-2.788, 11.27, 8.449], [-5.577, 8.586, 8.449], [-10.224, -0.537, 8.449], [-0.93, 3.756, 8.449], [-3.718, 1.073, 8.449], [-6.506, -1.61, 8.449], [-4.338, -1.073, 7.185], [-5.267, 2.683, 7.185], [-8.056, 0.0, 7.185], [-10.844, -2.683, 7.185], [-1.549, 1.61, 7.185], [-6.197, 6.44, 7.185], [-8.985, 3.756, 7.185], [-11.774, 1.073, 7.185], [-2.479, 5.366, 7.185], [-7.126, -3.756, 7.185], [-9.915, 7.513, 7.185], [-0.62, 11.806, 7.185], [-3.408, 9.123, 7.185]]}}], "notes_on_the_results": {"known_limit": "For monolayer α-In₂Se₃ (octahedral In down) on As(0001), the barriers depend on where in the sheet its HSE06 edges are lined up. If r²SCAN+rVV10's potential is read at the face that is away from the contact, in place of the innermost atoms, the electron barrier is about 0.12 eV higher, and the hole barrier as much lower, which is 8% of the sheet's gap. Which reading is the better is untested here, so that is an uncertainty, and not a correction. Both come from the same runs of our DFT code, and differ because the contact doesn't shift the potential evenly through the sheet.", "notes": ["the sheet is polar, so its ionisation energy and affinity are those of the side that faces the contact; on the free sheet's far side the vacuum level differs from that side's by −1.36 eV, in r²SCAN", "in the slab's own method the sheet's conduction edge lies at −0.37 eV from the Fermi level, so with 0.1 eV of smearing electrons enter that band and hold the Fermi level there; the electron barrier uses HSE06's edge with its spin–orbit shift, which lies at +0.13 eV from that one"]}, "run_times": ["starting structure from the learned potential PET-MAD, 2 runs (138 to 164 atoms): 59 to 70 s each on 16 vCPUs (AMD EPYC).", "r²SCAN+rVV10 relaxation in our DFT code, 2 runs (138 to 164 atoms): 1,286 to 2,221 s each on 60 vCPUs (AMD EPYC).", "r²SCAN+rVV10 single point in our DFT code, 2 runs (138 to 164 atoms): 252 to 343 s each on 60 vCPUs (AMD EPYC).", "r²SCAN+rVV10 single points on the whole and its two parts in our DFT code, 2 runs (138 to 164 atoms): 261 to 309 s each on 60 vCPUs (AMD EPYC)."]}